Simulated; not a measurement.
{"material": "amorphous Ge₂₄As₁₅S₃₂Te₂₉", "nominal_atomic_percent": {"As": 15.0, "Ge": 24.0, "S": 32.0, "Te": 29.0}, "how_its_cells_were_made": "A learned potential (a NEP) cooled 6 melts of about 100 atoms (starting temperature 1200 K) at 0.7 K/ps, under 0.3 GPa, and another, PET-MAD, annealed them. VASP, in r²SCAN+rVV10 without spin, then relaxed each glass's atoms and volume at 0 K. The melts were cooled under a load, which was chosen to bring six trial glasses near their measured densities. So fast a quench leaves more disorder than a real glass has, and the composition may really crystallise or unmix.", "cell": "Number 1 of 6. One cell's values scatter about the glass's.", "atoms_in_the_cell": {"As": 14, "Ge": 23, "S": 31, "Te": 28}, "structure": {"method": "A learned potential's quench, last relaxed in r²SCAN+rVV10 by our DFT code.", "cubic_cell_side_angstrom": 14.113, "positions_angstrom": {"As": [[1.89, 13.76, 5.18], [5.89, 2.05, 0.64], [8.23, 12.54, 7.32], [2.51, 9.57, 11.63], [4.64, 1.02, 3.57], [11.39, 0.33, 13.88], [3.06, 1.02, 6.89], [9.65, 1.45, 12.5], [2.6, 9.29, 1.19], [3.94, 11.28, 7.89], [3.75, 7.79, 2.89], [11.05, 8.16, 4.14], [2.41, 5.64, 3.13], [7.24, 8.76, 3.96]], "Ge": [[3.83, 11.73, 11.57], [10.36, 6.92, 6.17], [4.87, 7.5, 11.96], [0.72, 12.13, 10.87], [0.29, 6.21, 1.89], [9.89, 12.42, 3.2], [4.14, 6.25, 6.79], [13.13, 13.54, 2.72], [4.51, 10.48, 4.26], [6.75, 4.53, 8.67], [10.25, 9.47, 12.57], [4.83, 13.42, 7.08], [11.87, 3.94, 8.0], [7.3, 5.23, 5.39], [6.98, 10.15, 11.59], [2.1, 12.85, 0.17], [11.53, 11.61, 9.62], [13.45, 8.72, 13.5], [3.25, 4.57, 9.95], [4.68, 5.32, 0.5], [8.21, 7.01, 10.77], [0.82, 5.4, 7.4], [11.81, 13.9, 6.91]], "S": [[5.62, 6.48, 8.4], [5.15, 5.68, 4.88], [11.39, 9.38, 0.33], [10.77, 4.71, 6.17], [12.06, 11.71, 3.57], [2.78, 7.95, 6.73], [5.48, 7.04, 1.68], [6.22, 10.24, 2.63], [3.86, 8.4, 10.21], [4.08, 2.31, 5.34], [1.03, 10.1, 9.99], [7.35, 3.49, 6.77], [11.86, 9.91, 11.05], [2.89, 4.44, 7.43], [6.43, 4.06, 13.9], [8.66, 11.01, 12.82], [9.65, 7.31, 12.44], [2.6, 13.27, 10.46], [3.36, 6.28, 13.05], [6.73, 0.0, 8.08], [0.57, 11.67, 13.1], [5.78, 9.14, 13.18], [3.36, 4.09, 1.74], [13.07, 13.23, 10.14], [13.94, 3.44, 7.33], [8.12, 7.08, 6.33], [4.21, 12.54, 13.61], [7.74, 8.99, 9.84], [6.41, 5.99, 11.58], [5.87, 11.81, 10.61], [8.78, 5.34, 9.41]], "Te": [[5.86, 9.93, 6.61], [0.51, 6.54, 9.74], [10.07, 3.81, 13.54], [3.24, 2.14, 12.57], [7.13, 1.81, 3.0], [10.87, 1.69, 8.67], [9.29, 10.09, 5.0], [13.61, 0.84, 5.07], [2.28, 11.65, 2.49], [1.71, 11.48, 6.49], [12.19, 5.3, 10.22], [12.64, 2.62, 13.42], [5.74, 12.97, 4.67], [5.32, 2.73, 9.81], [7.27, 0.55, 13.16], [8.34, 4.7, 3.05], [12.73, 5.44, 3.72], [10.9, 0.97, 2.28], [13.8, 5.86, 13.54], [11.98, 10.7, 7.23], [11.41, 8.06, 8.22], [1.45, 1.24, 0.41], [9.17, 7.38, 2.45], [0.18, 8.85, 2.04], [0.5, 7.01, 5.37], [1.46, 2.61, 10.51], [9.27, 12.88, 9.74], [9.55, 0.02, 5.45]]}}, "density": {"method": "The volume that VASP's r²SCAN+rVV10 gave after the learned potential's quench.", "known_error": "It was about 4% under the measured density in 32 chalcogenide glasses and films.", "g_per_cm3": 4.3}, "thermal_conductivity": {"method": "Calculated by the harmonic theory of Allen and Feldman, in r²SCAN+rVV10 without spin, by our plane-wave PAW DFT code. That relaxed the cell's atoms again at its volume, to 0.003 eV/Å, and found its force constants by perturbation theory, at 300 eV and Γ. They were interpolated to 4×4×4 wavevectors. The long-ranged forces of the Born charges are left out in this cell, and the levels there are smeared by 0.05 eV. A mode's diffusivity sums its couplings to the others by the heat flux, and we gave that sum's delta function a Gaussian's standard deviation of 0.48 meV, which is four spacings of the lower half of the modes. The modes have Bose–Einstein statistics, and the structure is frozen at every temperature. Anharmonicity, the long free paths of sound waves, any electrons' heat and a film's interfaces are left out.", "known_error": "It usually reads low, and it failed its check on changes. For about 35 chalcogenide glasses and films at room temperature, it gave a median of about 0.75 of the measured value, and 0.6 to 1.15 for eight in ten. Most bulk selenides read about 0.7, as did Ge₂Sb₂Te₅, the best-measured film, while one laboratory's films and two Te-rich glasses mostly read high. It followed the changes among bulk Ge–Ga–Se glasses, but among like tellurides it did worse than assuming none. Other temperatures are unchecked, and many such glasses soften or crystallise below 600 K.", "at_300_k_w_per_m_k": 0.136, "along_x_y_and_z_at_300_k_w_per_m_k": [0.175, 0.126, 0.106], "by_temperature_w_per_m_k": {"100 K": 0.122, "150 K": 0.129, "200 K": 0.133, "250 K": 0.135, "300 K": 0.136, "400 K": 0.137, "500 K": 0.137, "600 K": 0.138}, "notes_on_the_results": {"cautions": ["Its response to a field was very uneven, or off by over 10% by the program's estimate, so it was run again without the field."]}}, "run_times": ["r²SCAN+rVV10 relaxation, perturbation theory with a field and Allen–Feldman sums in our DFT code (96 atoms): 909 s on 16 vCPUs (AMD EPYC).", "r²SCAN+rVV10 relaxation, perturbation theory and Allen–Feldman sums in our DFT code (96 atoms): 610 s on 16 vCPUs (AMD EPYC)."]}